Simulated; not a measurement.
{"formula": "Zr2CoSn2", "space_group": "C2/m", "property": "Mössbauer parameters", "of": {"nucleus": "119Sn"}, "method": {"name": "r²SCAN", "program": "dft", "known_error": "In our tests its isomer shifts missed 27 measured ones by 0.12 mm/s on average, and its splittings were typically a quarter off, and too large for tin(II)."}, "notes": ["The parameters are for atoms at rest. Velocities are for the γ ray of 23.87 keV. The splitting has the sign of eQVzz, for the excited level's tabulated quadrupole moment Q of −132 mb (Stone, IAEA, INDC(NDS)-0833, 2021). A site's number counts its element's sites in the structure's order.", "The hyperfine field rests on the calculated magnetic order, leaves out its orbital and dipolar parts, and isn't given as a value. At Sb in Pd₂MnSb it was 15% too large (Phys. Rev. C 13, OSTI 7362589).", "The isomer shift is against CaSnO₃ or SnO₂, from the density at the nucleus by a straight line that is fitted to the measured shifts of 27 sites. How well it ranks similar crystals hasn't been tested.", "Spin–orbit coupling is left out, which can move the gradients at and beside Sn. In our tests it moved some heavy elements' by next to nothing, and Bi's in Bi₂Se₃ by over half.", "The gradients are those of the magnetic state, whose order, uneven filling of the orbitals or slight distortion can give a site a gradient or an asymmetry that the structure's symmetry forbids.", "The remaining notes are on the crystal's structure and ground state.", "r²SCAN puts the magnetic metals Cr, Fe and Co too low in energy beside many of their compounds, so one that has been made can seem unstable, most of all where that element is among its competing phases.", "r²SCAN can give a metal moments that are too large, or that the real one lacks, and can choose the wrong order."], "caution": "The crystal's structure or ground state is in some doubt; see the notes after the results.", "structure": {"cell": {"a": 10.417, "b": 4.132, "c": 10.452, "beta": 116.37}, "sites": [["Zr", "4i", 0.0148, 0, 0.1733], ["Zr", "4i", 0.1825, 0, 0.6273], ["Co", "4i", 0.2846, 0, 0.1863], ["Sn", "4i", 0.3397, 0, 0.9507], ["Sn", "4i", 0.4567, 0, 0.6145]], "relaxed_in": "r²SCAN", "starting_structure": "a calculated one from the Alexandria database"}, "values": {"sites": {"Sn1": {"isomer_shift_mm_per_s": 1.64, "quadrupole_splitting_mm_per_s": -1.7, "Vzz_1e21_V_per_m2": 20.5, "asymmetry": 0.06, "Vzz_axis": "at 78° to its shortest bond (to Co)", "contact_hyperfine_field_T": null}, "Sn2": {"isomer_shift_mm_per_s": 1.71, "quadrupole_splitting_mm_per_s": -0.93, "Vzz_1e21_V_per_m2": 11.0, "asymmetry": 0.3, "Vzz_axis": "along c", "contact_hyperfine_field_T": null}}, "mean_isomer_shift_mm_per_s": 1.67}, "ground_state": {"method": "r²SCAN", "program": "dft", "energy_above_hull_meV_per_atom": 75, "magnetic_order": "antiferromagnetic"}, "notes_on_the_results": {"notes": ["At Sn1 the calculation gives a contact hyperfine field of size 4.1 T.", "At Sn2 the calculation gives a contact hyperfine field of size 5.9 T.", "By Löwdin's projections, Sn1's valence shell holds 1.36 s and 3.07 p electrons, of which the p orbital along the axis of Vzz holds 0.88 electrons, and the two across it 1.09 each on average; Sn2's valence shell holds 1.33 s and 3.15 p electrons, of which the p orbital along the axis of Vzz holds 0.94 electrons, and the two across it 1.10 each on average. These counts move charge from anions to cations, so they compare only between sites with like neighbours, and to about 0.03 electron. In our tests such counts followed large changes of a gradient, but not always those of about 10%. In a few test crystals an s electron was worth about +3.6 mm/s of shift, and a p electron −0.4.", "The remaining notes are on the crystal's structure and ground state.", "A non-collinear magnetic order, of which none was calculated, is likely to be lower."]}, "run_times": {"this_property": ["r²SCAN single point with electric field gradients, 2 runs (20 atoms, spin-polarised): 67 s (240 k-points) and 2.0 min (480 k-points) on 16 vCPUs (AMD EPYC).", "r²SCAN single point (20 atoms, 256 k-points, spin-polarised): 81 s on 16 vCPUs (AMD EPYC).", "Together these used 72 vCPU-minutes."]}}